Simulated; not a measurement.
{"step": "CH3CH2CH2CH3* → CH3CH2CH2CH2* + H*", "face": "η₂-CuAl(001)", "about": "Part of a network of reactions for the thermal atomic layer deposition of CuAl on itself. The slab was cut from the crystal at rev-vdW-DF2's lattice (a = 12.064, b = 4.085, c = 6.914 Å), and is 11.3 Å thick, with its lowest 70% of atoms held and Al and Cu outermost. That cell is monoclinic, with β = 124.9°. In rev-vdW-DF2 it had the lowest surface energy of 43 endings of 6 low-index faces that aren't polar, each in its smallest cell, at chemical potentials midway between those of the film's equilibria with its two neighbouring solids. In rev-vdW-DF2's tests of this slab with Cl, CO and an adatom, a finer k-mesh than the energies' moved an energy of adsorption by up to 0.02 eV (1.6%), a wider cell (where the site was the same) by 0.01 eV (1.1%), and more held layers by 0.05 eV (3.6%), where the percentages are of those energies' mean size. The film is taken to be this form of the crystal, though it may grow in another, or be amorphous.", "method": "Plane-wave PAW DFT in our DFT code. rev-vdW-DF2 made the structures and vibrations, from starts that learned potentials proposed, and r²SCAN+rVV10, optB88-vdW and RPBE are single points on those structures. optB88-vdW is close kin to rev-vdW-DF2, so their agreement shows little, and RPBE has no dispersion, so it binds large fragments too weakly. A star marks what is adsorbed. Each fragment is alone in its cell on a clean face, where a film that grows is crowded and rough. Energies are electronic, with no zero-point energy unless they say so. The slab is Al60Cu55, with its lowest 80 atoms held, in a cell of 1.23 nm² by 30 Å, with a dipole correction. Its k-mesh is 2×2 shifted for structures and 3×3 shifted for energies, which are extrapolated from a Gaussian smearing of 0.2 eV. Each energy had a search for lower electronic states. rev-vdW-DF2's also tested for a magnet, and the other methods have spin only where it found one. Wavenumbers are with the slab held still, so by the reduced mass the stretch of a bond to one of its atoms is too low, by up to about half where that atom is much the lighter. Reactants and products are each at their lowest found, and apart, from runs that aren't among those timed here. Free molecules and solids were relaxed in rev-vdW-DF2 too, in cells and meshes of their own, and each method has one cutoff for them and the slab. Atoms count as bonded within 1.22 times the sum of their covalent radii plus 0.1 Å, and hollows of different stacking aren't told apart.", "search": "The learned potential PET-MAD began 18 scans and 40 guesses with the bonds half made, and refined the lowest, which it also tried at 24 other places. Another learned potential climbed from 32 copies of the lowest tops. DFT tried 4 of the lowest paths, and a lower one may exist. Moves between sites and conformers are taken to be faster than the step. One calculator jumped between all these structures, which is the likely cause of any warning on its trajectory's energy.", "known_errors": ["Against 15 barriers of small molecules on Ru, Rh, Ir and NiAl, derived from measurements (three are those of functionals that match molecular beams, one of them RPBE), the mean absolute error was 0.41 eV (46% of the mean size) in rev-vdW-DF2, 0.50 (55%) in r²SCAN+rVV10, 0.35 (39%) in optB88-vdW and 0.16 (18%) in RPBE. On average rev-vdW-DF2 put the 7 from the gas 0.56 eV (77%) too low, the 5 splittings on the surface 0.29 eV (31%) too low and the 3 recombinations 0.28 eV (22%) too high. In rev-vdW-DF2, 29 differences between them of over 0.2 eV (0.87 on average) were 58% off, and 86% had the right sign. So rev-vdW-DF2 missed our pass mark (0.2 eV and 25%, with differences under 50% off and 85% right in sign). RPBE met it. Trends between faces are barely tested. No measured case had a halogen, a precursor or a large ligand, or was on Mo or a silicide.", "A random 162 steps were searched again on PET-MAD alone, about three times as hard and from another seed. In rev-vdW-DF2 its top was over 0.1 eV lower (about 14% of a typical barrier) in 24, and that much higher in 11. Only 10 of the lower ones were converged saddles that lead to the products, and those were at most 0.5 eV lower.", "As a test of the program alone, VASP made r²SCAN+rVV10 single points on the same structures for 1099 steps of smaller fragments without spin. Its barriers differed from our DFT code's by a mean 0.004 eV (0.6% of their mean size), and by at most 0.03."], "outcome": "The top is a saddle that was converged on DFT's forces, with a negative curvature along its mode. DFT relaxations from its two sides gave the structures before and after it. Those could stop at 0.05 eV/Å, so either may be a shelf and no true minimum.", "top_above_the_reactants_eV": {"rev-vdW-DF2": 1.42, "r²SCAN+rVV10": 1.44, "optB88-vdW": 1.48, "RPBE": 1.6, "range": "0.18 eV, 12% of their mean size (0.06 eV without RPBE)"}, "top_above_the_free_molecule_eV": {"rev-vdW-DF2": 1.02, "r²SCAN+rVV10": 1.04, "optB88-vdW": 0.99, "RPBE": 1.79, "range": "0.80 eV, 66% of their mean size (0.05 eV without RPBE)", "signs": "agree"}, "reaction_energy_eV": {"rev-vdW-DF2": -0.02, "r²SCAN+rVV10": 0.05, "optB88-vdW": -0.11, "RPBE": 0.09, "range": "0.20 eV, of values near zero (0.16 eV without RPBE)", "signs": "differ"}, "rates": {"about": "By transition-state theory, at kT/h over the highest in free energy of the top and the two sides, with no tunnelling, diffusion or count of equivalent paths. Where two fragments meet, a constant is per site, and is to be multiplied by both coverages. The adsorbate's atoms vibrate harmonically on a rigid slab, with imaginary modes and those under 50 cm⁻¹ raised to that, which understates the entropy of what is loosely bound.", "°C": [200, 300, 400], "forward": {"rev-vdW-DF2_zero_point_change_to_the_top_eV": -0.16, "rev-vdW-DF2_prefactor_over_the_top_at_300_°C_per_s": "4.6e+11", "log10_rate_constant_per_s": {"rev-vdW-DF2": [-1.7, 0.6, 2.3], "r²SCAN+rVV10": [-2.0, 0.4, 2.1], "optB88-vdW": [-2.3, 0.1, 1.9], "RPBE": [-3.6, -0.9, 1.0], "range": [1.9, 1.5, 1.3], "range_without_RPBE": [0.6, 0.5, 0.4]}}, "backward": {"rev-vdW-DF2_zero_point_change_to_the_top_eV": -0.02, "rev-vdW-DF2_prefactor_over_the_top_at_300_°C_per_s": "6.4e+12", "log10_rate_constant_per_s": {"rev-vdW-DF2": [-2.4, 0.3, 2.2], "r²SCAN+rVV10": [-1.8, 0.7, 2.6], "optB88-vdW": [-3.9, -0.9, 1.1], "RPBE": [-3.1, -0.3, 1.7], "range": [2.1, 1.6, 1.5], "range_without_RPBE": [2.1, 1.6, 1.5]}}, "from_the_gas": {"about": "Of an ideal gas that is trapped at every collision, and then either leaves or takes this step, on 15 sites a nm².", "collisions_per_site_and_s_at_10_Pa": [11000.0, 9600.0, 8900.0], "log10_chance_per_collision": {"rev-vdW-DF2": [-13.2, -11.4, -10.1], "r²SCAN+rVV10": [-13.3, -11.5, -10.2], "optB88-vdW": [-12.9, -11.2, -9.9], "RPBE": [-21.4, -18.2, -15.9], "range": [8.5, 7.0, 6.0], "range_without_RPBE": [0.4, 0.3, 0.3]}}}, "in_rev-vdW-DF2": {"apart": {"CH3CH2CH2CH3*": "no bond to the slab", "CH3CH2CH2CH2*": "C to 1 Al", "H*": "H to 1 Al"}, "along_the_path": {"before": {"eV_against_the_top_on_the_structures_mesh": -1.4, "parting_C1–H4_Å": 1.1, "bonded": "no bond to the slab"}, "top": {"eV_against_the_top_on_the_structures_mesh": 0.0, "parting_C1–H4_Å": 1.58, "bonded": "C to 1 Al; H to 1 Al and 1 Cu"}, "after": {"eV_against_the_top_on_the_structures_mesh": -1.06, "parting_C1–H4_Å": 3.36, "bonded": "C to 1 Al; H to 1 Al and 1 Cu"}}, "at_the_top": {"bonds_to_the_slab_Å": {"C1–Al(s)": [2.22], "H4–Al(s)": [1.75], "H4–Cu(s)": [1.83]}, "own_bonds_Å": {"C1–C5": 1.52, "C5–C8": 1.53, "C8–C11": 1.53}, "bader_charge_e": -0.59, "bader_charges_e": {"C1": -0.42, "C5": 0.04, "C8": 0.05, "C11": 0.03}, "work_function_eV": {"clean": 4.09, "with_it": 3.83}, "d_band_centre_of_the_bonded_atoms_when_clean_eV": -3.45, "largest_move_of_a_slab_atom_Å": 0.18, "wavenumbers_cm-1": "1196i 34 47 81 102 114 183 232 265 323 429 603 708 744 839 872 987 1000 1014 1046 1100 1144 1214 1268 1276 1331 1364 1369 1401 1429 1433 1443 1450 2751 2888 2909 2924 2931 2947 2984 2995 3009", "structure_Å": "C1 0.00 0.00 2.28; H2 -0.41 1.02 2.18; H3 -0.66 -0.55 2.97; H4 0.20 -1.25 1.33; C5 1.45 0.03 2.73; H6 1.69 0.97 3.25; H7 2.11 0.02 1.82; C8 1.85 -1.17 3.59; H9 1.54 -2.10 3.08; H10 1.29 -1.13 4.54; C11 3.35 -1.21 3.87; H12 3.69 -0.29 4.38; H13 3.93 -1.30 2.94; H14 3.62 -2.07 4.51; Al(s) -0.61 -0.21 0.16; Cu(s) 0.43 -2.51 0.02"}}, "notes": ["In RPBE the reactant lies above the free molecule at this structure, so that method's rates here mean little.", "No barrier was sought between the gas and its adsorbed state."], "run_times": ["a search for a fragment's poses with the learned potential PET-MAD (129 atoms): 888 s on 16 vCPUs (AMD EPYC).", "a search for a step's saddles with the learned potential PET-MAD (129 atoms): 1,444 s on 16 vCPUs (Intel Xeon).", "rev-vdW-DF2 search for a saddle and its ends in our DFT code, with the learned potential PET-MAD choosing the steps, 2 runs (129 atoms): 1,984 to 4,459 s each on 16 vCPUs (Intel Xeon).", "rev-vdW-DF2 relaxation of a slab in our DFT code (115 atoms): 109 s on 16 vCPUs (Intel Xeon).", "rev-vdW-DF2 single point on a slab in our DFT code, with a search for lower electronic states, 3 runs (115 to 129 atoms): 36 to 811 s each on 16 vCPUs (AMD EPYC, Intel Xeon).", "r²SCAN+rVV10 single point on a slab in our DFT code, with a search for lower electronic states, 2 runs (115 to 129 atoms): 228 to 266 s each on 16 vCPUs (AMD EPYC).", "optB88-vdW single point on a slab in our DFT code, with a search for lower electronic states, 2 runs (115 to 129 atoms): 74 to 135 s each on 16 vCPUs (AMD EPYC, Intel Xeon).", "RPBE single point on a slab in our DFT code, with a search for lower electronic states, 2 runs (115 to 129 atoms): 57 to 85 s each on 16 vCPUs (AMD EPYC).", "searches for saddles and their ends with a learned potential, and not DFT (129 atoms): 21 s on one shared H100.", "rev-vdW-DF2 force constants of an adsorbate by finite differences in our DFT code, 3 runs (129 atoms): 787 to 986 s each on 16 vCPUs (AMD EPYC, Intel Xeon)."]}